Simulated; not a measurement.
{"step": "WF* → W* + F*", "face": "tetragonal WSi₂(112)", "about": "Part of a network of reactions for the thermal atomic layer deposition of WSi2 on itself. The slab was cut from the crystal at rev-vdW-DF2's lattice (a = 3.226, c = 7.858 Å), and is 8.4 Å thick, with its lowest 57% of atoms held and Si outermost. In rev-vdW-DF2 it had the lowest surface energy of 19 endings of 9 low-index faces that aren't polar, each in its smallest cell, at chemical potentials midway between those of the film's equilibria with its two neighbouring solids. In rev-vdW-DF2's tests of this slab with Cl, CO and an adatom, a finer k-mesh than the energies' moved an energy of adsorption by up to 0.005 eV (0.3%), a wider cell (where the site was the same) by 0.04 eV (2.4%), and more held layers by 0.09 eV (5.5%), where the percentages are of those energies' mean size. Its outer atoms shift off their symmetric places, in patterns that lie within 0.02 eV a cell of one another. The film is taken to be this form of the crystal, though it may grow in another, or be amorphous.", "method": "Plane-wave PAW DFT in our DFT code. rev-vdW-DF2 made the structures and vibrations, from starts that learned potentials proposed, and r²SCAN+rVV10, optB88-vdW and RPBE are single points on those structures. optB88-vdW is close kin to rev-vdW-DF2, so their agreement shows little, and RPBE has no dispersion, so it binds large fragments too weakly. A star marks what is adsorbed. Each fragment is alone in its cell on a clean face, where a film that grows is crowded and rough. Energies are electronic, with no zero-point energy unless they say so. The slab is W24Si60, with its lowest 48 atoms held, in a cell of 1.24 nm² by 25 Å, with a dipole correction. Its k-mesh is 2×2 shifted for structures and 3×3 for energies, which are extrapolated from a Gaussian smearing of 0.2 eV. Each energy had a search for lower electronic states. rev-vdW-DF2's also tested for a magnet, and the other methods have spin only where it found one. Wavenumbers are with the slab held still, so by the reduced mass the stretch of a bond to one of its atoms is too low, by up to about half where that atom is much the lighter. Reactants and products are each at their lowest found, and apart, from runs that aren't among those timed here. Atoms count as bonded within 1.22 times the sum of their covalent radii plus 0.1 Å, and hollows of different stacking aren't told apart.", "search": "The learned potential PET-MAD began 18 scans and 40 guesses with the bonds half made, and refined the lowest, which it also tried at 24 other places. Another learned potential climbed from 32 copies of the lowest tops. DFT tried 2 of the lowest paths, and a lower one may exist. Moves between sites and conformers are taken to be faster than the step. One calculator jumped between all these structures, which is the likely cause of any warning on its trajectory's energy.", "known_errors": ["Against 15 barriers of small molecules on Ru, Rh, Ir and NiAl, derived from measurements (three are those of functionals that match molecular beams, one of them RPBE), the mean absolute error was 0.41 eV (46% of the mean size) in rev-vdW-DF2, 0.50 (55%) in r²SCAN+rVV10, 0.35 (39%) in optB88-vdW and 0.16 (18%) in RPBE. On average rev-vdW-DF2 put the 7 from the gas 0.56 eV (77%) too low, the 5 splittings on the surface 0.29 eV (31%) too low and the 3 recombinations 0.28 eV (22%) too high. In rev-vdW-DF2, 29 differences between them of over 0.2 eV (0.87 on average) were 58% off, and 86% had the right sign. So rev-vdW-DF2 missed our pass mark (0.2 eV and 25%, with differences under 50% off and 85% right in sign). RPBE met it. Trends between faces are barely tested. No measured case had a halogen, a precursor or a large ligand, or was on Mo or a silicide.", "In all 26 whole reactions that were checked against tabulated enthalpies (of metal halides, carbonyls and RuO₄), all four methods put the way from the gaseous precursor to the film too far uphill, by a mean 1.6 to 1.9 eV a molecule (47% to 57% of the mean size). Their spread doesn't show this error, and how it's shared among the steps is unknown.", "A random 162 steps were searched again on PET-MAD alone, about three times as hard and from another seed. In rev-vdW-DF2 its top was over 0.1 eV lower (about 14% of a typical barrier) in 24, and that much higher in 11. Only 10 of the lower ones were converged saddles that lead to the products, and those were at most 0.5 eV lower.", "As a test of the program alone, VASP made r²SCAN+rVV10 single points on the same structures for 1099 steps of smaller fragments without spin. Its barriers differed from our DFT code's by a mean 0.004 eV (0.6% of their mean size), and by at most 0.03."], "outcome": "The top is a saddle that was converged on DFT's forces, with a negative curvature along its mode. DFT relaxations from its two sides gave the structures before and after it. Those could stop at 0.05 eV/Å, so either may be a shelf and no true minimum.", "top_above_the_reactants_eV": {"rev-vdW-DF2": 1.04, "r²SCAN+rVV10": 1.09, "optB88-vdW": 1.05, "RPBE": 1.16, "range": "0.12 eV, 11% of their mean size (0.05 eV without RPBE)"}, "reaction_energy_eV": {"rev-vdW-DF2": 0.49, "r²SCAN+rVV10": 0.5, "optB88-vdW": 0.48, "RPBE": 0.56, "range": "0.08 eV, 16% of their mean size (0.02 eV without RPBE)", "signs": "agree"}, "rates": {"about": "By transition-state theory, at kT/h over the highest in free energy of the top and the two sides, with no tunnelling, diffusion or count of equivalent paths. Where two fragments meet, a constant is per site, and is to be multiplied by both coverages. The adsorbate's atoms vibrate harmonically on a rigid slab, with imaginary modes and those under 50 cm⁻¹ raised to that, which understates the entropy of what is loosely bound.", "°C": [200, 300, 400], "forward": {"rev-vdW-DF2_zero_point_change_to_the_top_eV": -0.02, "rev-vdW-DF2_prefactor_over_the_top_at_300_°C_per_s": "2.2e+12", "log10_rate_constant_per_s": {"rev-vdW-DF2": [1.4, 3.3, 4.7], "r²SCAN+rVV10": [0.9, 2.9, 4.3], "optB88-vdW": [1.3, 3.3, 4.6], "RPBE": [0.1, 2.3, 3.8], "range": [1.3, 1.0, 0.9], "range_without_RPBE": [0.5, 0.4, 0.4]}}, "backward": {"rev-vdW-DF2_zero_point_change_to_the_top_eV": -0.02, "rev-vdW-DF2_prefactor_over_the_top_at_300_°C_per_s": "3.6e+12", "log10_rate_constant_per_s": {"rev-vdW-DF2": [6.9, 7.9, 8.6], "r²SCAN+rVV10": [6.5, 7.6, 8.3], "optB88-vdW": [6.7, 7.7, 8.5], "RPBE": [6.4, 7.5, 8.2], "range": [0.5, 0.4, 0.4], "range_without_RPBE": [0.4, 0.3, 0.3]}}}, "in_rev-vdW-DF2": {"apart": {"WF*": "W to 5 Si and 2 W", "W*": "W to 5 Si and 2 W", "F*": "F to 1 Si"}, "along_the_path": {"before": {"eV_against_the_top_on_the_structures_mesh": -1.04, "parting_W1–F2_Å": 1.88, "bonded": "W to 5 Si and 2 W"}, "top": {"eV_against_the_top_on_the_structures_mesh": 0.0, "parting_W1–F2_Å": 2.1, "bonded": "W to 5 Si and 2 W; F to 1 Si"}, "after": {"eV_against_the_top_on_the_structures_mesh": -0.26, "parting_W1–F2_Å": 3.33, "bonded": "W to 5 Si and 2 W; F to 1 Si"}}, "at_the_top": {"bonds_to_the_slab_Å": {"W1–Si(s)": [2.46, 2.47, 2.49, 2.49, 2.52], "W1–W(s)": [3.14, 3.21], "F2–Si(s)": [2.06]}, "own_bonds_Å": {"W1–F2": 2.1}, "bader_charge_e": -0.51, "bader_charges_e": {"W1": 0.24, "F2": -0.75}, "work_function_eV": {"clean": 4.63, "with_it": 4.61}, "d_band_centre_of_the_bonded_atoms_when_clean_eV": -0.31, "largest_move_of_a_slab_atom_Å": 0.31, "wavenumbers_cm-1": "164i 123 130 146 173 420", "structure_Å": "W1 0.00 0.00 0.62; F2 -1.57 0.51 1.93; Si(s) 0.08 0.00 -1.84; W(s) -0.73 2.46 -1.19; W(s) 2.53 -0.78 -1.19; Si(s) -1.54 -1.63 -0.54; Si(s) 1.68 1.55 -0.36; Si(s) -2.25 0.81 0.01; Si(s) 0.87 -2.27 0.08"}}, "run_times": ["a search for a fragment's poses with the learned potential PET-MAD (86 atoms): 208 s on 16 vCPUs (AMD EPYC).", "a search for a step's saddles with the learned potential PET-MAD (86 atoms): 963 s on 16 vCPUs (AMD EPYC).", "rev-vdW-DF2 search for a saddle and its ends in our DFT code, with the learned potential PET-MAD choosing the steps, 2 runs (86 atoms): 600 to 676 s each on 16 vCPUs (AMD EPYC).", "rev-vdW-DF2 relaxation of a slab in our DFT code (84 atoms): 26 s on 16 vCPUs (AMD EPYC).", "rev-vdW-DF2 single point on a slab in our DFT code, with a search for lower electronic states, 3 runs (84 to 86 atoms): 16 to 324 s each on 16 vCPUs (AMD EPYC).", "r²SCAN+rVV10 single point on a slab in our DFT code, with a search for lower electronic states, 2 runs (84 to 86 atoms): 82 to 139 s each on 16 vCPUs (AMD EPYC).", "optB88-vdW single point on a slab in our DFT code, with a search for lower electronic states, 2 runs (84 to 86 atoms): 29 to 56 s each on 16 vCPUs (AMD EPYC).", "RPBE single point on a slab in our DFT code, with a search for lower electronic states, 2 runs (84 to 86 atoms): 19 to 45 s each on 16 vCPUs (AMD EPYC).", "searches for saddles and their ends with a learned potential, and not DFT (86 atoms): 32 s on one shared H100.", "rev-vdW-DF2 force constants of an adsorbate by finite differences in our DFT code (86 atoms): 160 s on 16 vCPUs (AMD EPYC)."]}